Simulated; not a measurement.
{"formula": "Sr6Sn2N", "space_group": "P-3m1", "property": "relaxed structure and formation energy", "method": {"name": "r²SCAN", "program": "dft", "known_error": "On alloys and other crystals with few anions or none in our tests, it missed measured formation enthalpies by 0.05 eV per atom and volumes by 1.5% on average. Its competing phases and elements may have used any of our builds. Put on one zero, their energies agreed within 0.13 meV per atom in nine of ten, but about one magnetic run in fifty ended in another state."}, "notes": ["A learned potential took the relaxation's first steps, and DFT finished it. No distortion of lower symmetry was looked for, except any that an order of spins or orbitals brings, so the crystal may be unstable against one.", "The values with spin–orbit coupling rest on a further run, with no atom moved and the spins started along c. All the others leave it out.", "The hull is built from a list of measured and predicted phases of these elements, in the same method. Most of those were relaxed by a learned potential and then loosely by DFT, which in a few left the potential's cell as it was.", "The formation energy is relative to fcc Sr (ferromagnetic in r²SCAN, unlike the real metal; the moments lower that metal by about 8 meV per Sr atom), grey Sn and N₂ molecules.", "r²SCAN can choose the wrong magnetic order, or give one to a crystal that really has none."], "caution": "Some of these results are doubtful; see the notes after them.", "structure": {"cell": {"a": 7.426, "c": 6.094}, "sites": [["Sr", "6i", 0.1662, 0.8338, 0.2313], ["Sn", "2d", "1/3", "2/3", 0.75], ["N", "1a", 0, 0, 0]], "relaxed_in": "r²SCAN", "before_relaxation": {"source": "a calculated one from the Alexandria database", "space_group": "P-3m1", "cell": {"a": 7.47, "c": 6.129}, "sites": [["Sr", "6i", 0.1661, 0.8339, 0.2318], ["Sn", "2d", "1/3", "2/3", 0.7512], ["N", "1a", 0, 0, 0]]}}, "values": {"formation_energy_eV_per_atom": -0.728, "energy_above_hull_meV_per_atom": 34, "cohesive_energy_eV_per_atom": 3.18, "band_gap_eV": 0.3, "gap_is_direct": false, "least_direct_gap_eV": 0.44, "density_g_per_cm3": 4.43, "volume_Å3_per_atom": 32.33, "magnetic_order": "ferromagnetic", "kind_of_order_is_decided_in_this_method": false, "net_moment_μB_per_formula_unit": 1.0, "formation_energy_with_spin_orbit_eV_per_atom": -0.729, "band_gap_with_spin_orbit_eV": 0.28, "dimensions_of_bonding": 3, "is_polar": false, "nearest_neighbours_Å": {"Sr–N": 2.56, "Sr–Sn": 3.64}, "neighbours": {"Sr": "1 N at 2.56 Å, 6 Sr (2 at 3.54, 2 at 3.70 and 2 at 3.72 Å) and 4 Sn (1 at 3.64, 2 at 3.71 and 1 at 3.82 Å)", "Sn": "12 Sr (3 at 3.64, 6 at 3.71 and 3 at 3.82 Å) [anticuboctahedron]", "N": "6 Sr at 2.56 Å [NSr₆ octahedron]"}, "lowest_mixture_of_other_formulas": [{"formula": "Sr9Sn3N2", "space_group": "P-3m1", "share_of_atoms": 0.778, "formation_energy_eV_per_atom": -0.791, "structure_is_from": "Alexandria"}, {"formula": "Sr2Sn", "space_group": "Pnma", "share_of_atoms": 0.167, "formation_energy_eV_per_atom": -0.753, "structure_is_from": "the Materials Project"}, {"formula": "Sr", "share_of_atoms": 0.056}], "energy_above_that_mixture_meV_per_atom": 13}, "notes_on_the_results": {"notes": ["The crystal lies 34 meV per atom above another structure of this formula, one from Alexandria in space group Fm-3m. That structure has a formation energy of −0.762 eV per atom and 32.8 Å³ per atom, and is listed with 9 atoms in its primitive cell. On its own mesh of k-points, that structure's gap is 0.1 eV in r²SCAN (a full calculation may find another magnetic order, and a gap that differs by about 1 eV).", "The magnetic order is undecided, since a rougher run with opposed spins, which are slight within the atomic spheres, ended near or below parallel spins and wasn't followed up.", "The band gap runs from the top of the valence bands at a point near k = (0, 0, 0.22) in the majority spin to the bottom of the conduction bands at Γ in the other. At their nearest, the two edges' k-points lie 0.23 Å⁻¹ apart. The least direct gap within one spin lies at a point near k = (0.03, 0, 0.39). Here k is in the reciprocal axes of the conventional cell.", "In r²SCAN, a gap as narrow as this crystal's is often half the real one, or less."]}, "run_times": {"relaxation_and_ground_state": ["The learned potential PET-MAD, first guess at the structure, which DFT may not use (9 atoms): 11 s on 4 vCPUs (AMD EPYC).", "r²SCAN single point, 13 runs: from 6 s (9 atoms, 80 k-points, light settings) to 50 s (9 atoms, 80 k-points, spin-polarised, light settings) on 4 vCPUs, summing to 4.7 min.", "r²SCAN single point, 3 runs (18 atoms, spin-polarised, light settings): from 9 s (40 k-points) to 12 s (36 k-points) on 16 vCPUs (Intel Xeon), summing to 32 s.", "r²SCAN relaxation, 2 runs (9 atoms): 6 s (150 k-points, 2 steps) and 10 s (80 k-points, spin-polarised, 4 steps) on 16 vCPUs (Intel Xeon).", "r²SCAN relaxation (9 atoms, 80 k-points, 4 steps): 27 s on 4 vCPUs (Intel Xeon).", "r²SCAN single point with band energies (9 atoms, 150 k-points, bands at 76 k-points, spin-polarised): 27 s on 16 vCPUs (Intel Xeon).", "r²SCAN single point with band energies, 6 runs (9 atoms, spin-polarised): from 16 s (150 k-points, bands at 14 k-points) to 34 s (150 k-points, bands at 7 k-points) on 4 vCPUs, summing to 2.0 min.", "r²SCAN+SOC single point with band energies (9 atoms, 48 k-points, bands at 19 k-points): 21 s on 16 vCPUs (Intel Xeon).", "Together these used 55 vCPU-minutes."]}}